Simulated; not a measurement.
{"formula": "CuAu2F8", "space_group": "P2_1/c", "property": "lattice thermal conductivity", "of": {"temperature_K": 300}, "method": {"name": "the phonons' Boltzmann equation with three-phonon, four-phonon and isotope scattering but none by spins, and wave-like tunnelling between branches, on forces from r²SCAN", "program": "The DFT code, phono3py 4.13 and FourPhonon 1.3, with our own scripts for the force constants", "known_error": "In our test of r²SCAN near 300 K on 44 crystals that are bonded in three dimensions, it lay typically 13% above single crystals' measured values and 50% above polycrystals', and one in ten was off by a factor of 2. None of those was a metal or a magnet, or held hydrogen."}, "notes": ["The crystal is taken as perfectly ordered, and any mixing of its elements on one kind of site, as in a solid solution, would usually lower the conductivity, and greatly if their masses differ widely.", "The conductivity is a mean over directions, for the perfect lattice as it is at 0 K, whether or not that survives to this temperature.", "The force constants were fitted to the forces in 70 randomly displaced supercells, with Born charges found by perturbation theory with PBEsol+U, on the crystal as relaxed in that, with a U of 7 eV on Cu.", "The forces are those of the ferromagnetic state that was calculated, at 0 K. Heat that the spins carry is left out, and so is their scattering of phonons. That scattering would lower the lattice's part, above all where the spins are disordered. In our test at 300 K, MnF₂, MnO and MnTe, and NiO and Fe₂O₃ with a U, came out at 0.7 to 1.4 times their measured conductivities, but Cr₂O₃ at 3.4 times.", "The strongest bonds set the cubic forces' share, which says little of a loosely held atom.", "The carriers' medians are weighted by the heat that each mode carries, and that of the free path needn't be the product of the other two. These medians follow whichever modes still carry the heat, so more scattering can raise them.", "The carriers' speed along a direction is only its part that way, and the figures that name no direction are of the mean.", "Branches are counted from the lowest at each wavevector.", "The phonons' mesh has 315 wavevectors, and a listed mode's share of the heat is that of all its equivalent wavevectors together. The modes nearest Γ also stand for the longer waves that the mesh misses, so their shares, and those of the lowest frequencies, depend on the mesh.", "Tunnelling between branches is in the conductivity, and is left out of the shares of the heat and of the medians.", "An element's sites are numbered in the order in which the structure lists them.", "The heat capacity and the diffusivity too are the vibrations' alone.", "Wavevectors q are in the reciprocal axes of the conventional cell.", "The values leave out spin–orbit coupling.", "The remaining notes are on the crystal's structure and ground state.", "r²SCAN can choose the wrong magnetic order, or give one to a crystal that really has none."], "caution": "The crystal's structure or ground state is in some doubt; see the notes after the results.", "structure": {"cell": {"a": 5.31, "b": 10.902, "c": 7.626, "beta": 136.75}, "sites": [["Cu", "2a", 0, 0, 0], ["Au", "4e", 0.2328, 0.1828, 0.7615], ["F", "4e", 0.082, 0.0273, 0.7944], ["F", "4e", 0.0829, 0.726, 0.2478], ["F", "4e", 0.3722, 0.1626, 0.2281], ["F", "4e", 0.4506, 0.5909, 0.7426]], "relaxed_in": "r²SCAN", "starting_structure": "a guess, made by putting other elements into another crystal's structure, and relaxing or resizing it with learned potentials"}, "values": {"conductivity_W_per_m_K": 1.8, "conductivity_by_axis_W_per_m_K": {"a": 3.0, "b": 1.7, "c": 1.9}, "principal_conductivities_W_per_m_K": [0.77, 1.7, 3.0], "isotopically_pure_conductivity_W_per_m_K": 1.8, "conductivity_in_100_nm_grains_W_per_m_K": 1.6, "conductivity_by_axis_within_one_100_nm_grain_W_per_m_K": {"a": 2.6, "b": 1.4, "c": 1.6}, "frequency_below_which_heat_is_carried_in_100_nm_grains_cm-1": {"50%": 41, "90%": 122}, "percent_of_heat_by_the_lowest_three_branches_in_100_nm_grains": 53, "lattice_thermal_diffusivity_mm2_per_s": 0.73, "isochoric_heat_capacity_MJ_per_m3_K": 2.52, "heat_carriers": {"median_free_path_nm": 13, "median_speed_km_per_s": 1.6, "median_lifetime_ps": 7.4, "percent_of_heat_capacity_that_carries_half_the_heat": 1.5}, "heat_carriers_along_the_best_direction": {"median_speed_km_per_s": 1.3, "median_lifetime_ps": 7.4, "percent_of_heat_capacity_that_carries_half_the_heat": 1.2}, "heat_carriers_along_the_worst_direction": {"median_speed_km_per_s": 0.82, "median_lifetime_ps": 8.3, "percent_of_heat_capacity_that_carries_half_the_heat": 0.71}, "frequency_below_which_heat_is_carried_cm-1": {"50%": 37, "90%": 98}, "percent_of_heat_by_frequency_cm-1": {"0 to 20": 15, "20 to 40": 40, "40 to 60": 24, "60 to 80": 8, "80 to 100": 3, "100 to 120": 1, "120 to 140": 1, "140 to 160": 1, "160 to 180": 1, "over 180": 5}, "percent_of_heat_by_branch": {"1": 23, "2": 19, "3": 15, "4": 11, "5": 8, "6": 4, "7 to 66": 19}, "modes_that_carry_the_most_heat": [{"branch": 1, "at": "q = (2/63, 0, 5/63)", "equivalent_wavevectors": 2, "frequency_cm-1": 9, "speed_km_per_s": 1.9, "lifetime_ps": 69, "percent_of_heat": 2.4}, {"branch": 3, "at": "q = (1/9, 0, −2/9)", "equivalent_wavevectors": 2, "frequency_cm-1": 25, "speed_km_per_s": 3.0, "lifetime_ps": 22, "percent_of_heat": 2.2}, {"branch": 2, "at": "q = (1/7, 1/5, −1/7)", "equivalent_wavevectors": 4, "frequency_cm-1": 22, "speed_km_per_s": 2.0, "lifetime_ps": 26, "percent_of_heat": 1.9}, {"branch": 3, "at": "q = (0, 1/5, 0)", "equivalent_wavevectors": 2, "frequency_cm-1": 21, "speed_km_per_s": 3.2, "lifetime_ps": 23, "percent_of_heat": 1.9}, {"branch": 2, "at": "q = (1/9, 1/5, −2/9)", "equivalent_wavevectors": 4, "frequency_cm-1": 20, "speed_km_per_s": 1.9, "lifetime_ps": 26, "percent_of_heat": 1.7}, {"branch": 1, "at": "q = (2/63, 1/5, 5/63)", "equivalent_wavevectors": 4, "frequency_cm-1": 13, "speed_km_per_s": 1.8, "lifetime_ps": 32, "percent_of_heat": 1.7}, {"branch": 4, "at": "q = (1/7, 1/5, −1/7)", "equivalent_wavevectors": 4, "frequency_cm-1": 38, "speed_km_per_s": 2.8, "lifetime_ps": 11, "percent_of_heat": 1.6}, {"branch": 2, "at": "q = (0, 1/5, 0)", "equivalent_wavevectors": 2, "frequency_cm-1": 10, "speed_km_per_s": 1.6, "lifetime_ps": 75, "percent_of_heat": 1.5}], "heat_capacity_weighted_anharmonic_linewidth_percent_of_frequency": 3.7, "cubic_forces_at_classical_thermal_displacements_percent_of_harmonic": 18, "four_phonon_percent_of_heat_carrying_phonons_scattering": 13, "tunnelling_percent_of_conductivity": 15}, "ground_state": {"method": "r²SCAN", "program": "dft", "energy_above_hull_meV_per_atom": 0, "magnetic_order": "ferromagnetic"}, "notes_on_the_results": {"notes": ["The direction of the lowest principal value lies 2° from the normal to a and b.", "The conductivity would be 15% higher without four-phonon scattering, and 2% lower in the relaxation-time approximation.", "Our own correction for the longest sound waves, which phono3py's mesh samples poorly, gives 10% of the conductivity.", "The grains' walls are taken to scatter every phonon. The conductivity in grains includes 0.28 W/(m K) of tunnelling, which was calculated again with the walls' scattering added to the modes' widths. The values by axis within one grain include tunnelling.", "Tunnelling isn't calculated again for the mean values without four-phonon scattering and with one isotope of each element, but is held at 0.28 W/(m K).", "By the fitted force constants, the lowest optical mode at Γ is 28 cm⁻¹, with 72% of its kinetic energy on Au and 28% on F (11% on F2 and 10% on F3); and the lowest mode of the waves that double the cell, at q = (0, 1/2, 0), is 22 cm⁻¹, with 66% of its kinetic energy on Au and 27% on F. Under 40 cm⁻¹ the fit can be off by tens of cm⁻¹, and can hide a weak instability. A mode can be low because its atoms are heavy, so these shares needn't show which atom is held most loosely.", "A separate calculation of its harmonic spectrum, by frozen waves, found no imaginary mode at its own wavevectors.", "The remaining notes are on the crystal's structure and ground state.", "Without a U, the gap in r²SCAN of a compound with moments on an open d shell can be several times too narrow."]}, "run_times": {"this_property": ["Drawing of randomly displaced supercells: 2 s on 4 vCPUs (AMD EPYC).", "r²SCAN single point, 74 runs (spin-polarised): from 21 s (88 atoms, 6 k-points) to 3.0 min (110 atoms, 2×2×2 k-mesh) on 16 vCPUs, summing to 1.9 h.", "PBEsol+U single point, 4 runs (22 atoms, spin-polarised): from 16 s (16 k-points, light settings) to 54 s (40 k-points) on 4 vCPUs (Intel Xeon), summing to 2.3 min.", "PBEsol+U single point (22 atoms, 128 k-points, spin-polarised): 49 s on 16 vCPUs (Intel Xeon).", "PBEsol+U search for the lowest filling of the orbitals, 2 runs (22 atoms, 8 k-points, spin-polarised, light settings): 19 s to 3.5 min each on 4 vCPUs (Intel Xeon).", "PBEsol+U relaxation (22 atoms, 40 k-points, spin-polarised, 7 steps): 32 s on 16 vCPUs (Intel Xeon).", "PBEsol+U single point with band energies, 2 runs (22 atoms, 128 k-points, spin-polarised): 21 s (bands at 30 k-points) and 56 s (bands at 98 k-points) on 16 vCPUs (Intel Xeon).", "PBEsol+U DFPT permittivity and Born charges with their ground state (22 atoms, 48 k-points, further k-points of its own for the field's response, spin-polarised): 1.7 min on 16 vCPUs (Intel Xeon).", "phono3py and FourPhonon, phonon Boltzmann transport with three-phonon scattering and randomly sampled four-phonon processes, after a fit of force constants to given forces (22 atoms, 315 three-phonon q-points): 6.8 min on 16 vCPUs (Intel Xeon).", "Together these used 34 vCPU-hours."]}}